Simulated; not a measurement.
{"material": "ZrO2 with Si on 6.25% of the cation sites, as a (111) film at +2% biaxial strain", "series": ["Fluorite oxides with 2 Si on cation sites, in a cell of 32 formula units, as a (111) film at +2% strain: the host changes", "ZrO2 with 2 Si on cation sites, in a cell of 32 formula units, as a (111) film: the strain changes", "ZrO2 with 2 X on cation sites, in a cell of 32 formula units, as a (111) film at +2% strain: the element X changes", "ZrO2 with n Si on cation sites, in a cell of 32 formula units, as a (111) film at +2% strain: the number n changes"], "method": "Plane-wave PAW DFT in our DFT code, with static nuclei, in a neutral periodic cell of 32 formula units, Zr30Si2O64. Structures were searched with the learned potential PET-MAD, which also proposed the steps, and relaxed on r²SCAN+rVV10's forces at the k-point (¼, ¼, ¼). Values in r²SCAN, PBEsol and LDA are each relaxed again in that functional, on its own lattice, and HSE06's are single points on the r²SCAN+rVV10 structures. Energies, gaps and charges are taken on four k-points that include Γ, after a search for lower electronic states, which also tries spin in the main method, and in the others if the gap is narrow. A gap is between the last filled and the first empty level there, a defect's included. The smooth cutoff is centred at 570 eV, or 510 eV in HSE06. The film is a bulk cell with no surfaces, whose plane is held at this strain from the same composition's stress-free polar phase (positive is tensile). It can stretch and shear out of that plane. The polar phase's long axis is a, its polar and spacer layers alternate along b, and its polar axis is c. Space groups are those of the pure oxides. Each phase was tested for a plateau by relaxing its atoms further, towards 0.001 eV/Å, and then its cell if they moved, and any fall of over 0.5 meV per formula unit was kept. The cations are in one fixed quasi-random arrangement. Coordinations are Hoppe's effective ones, with their weighted bond lengths. The search for the tetragonal phase leans against forms in which Hf and Zr lose their eighth bond, and of two searches for a sevenfold phase, one that keeps it whole is preferred to one that half collapses. Each rival phase is clamped to the same plane, in the lowest of the orientations that fit it best. The polar phase has the film's named orientation, and is listed again in its own lowest one, which is the fair match for its rivals. Lattices are in the first one's axes. The orientations that are tried follow the pure phase's shape and symmetry, so with dopants or vacancies an untried one can lie lower. The other methods keep the main one's orientations, which needn't be their lowest, as the functionals differ in how far they favour a denser one. A phase that wasn't found may last in an orientation that fits less well. Two cells' levels are lined up by the mean electrostatic potential at their O atoms. There is no vibrational, surface or interface energy.", "known_errors": ["The checks against measurements give mean differences, for r²SCAN+rVV10 unless another method is named. Our marks were set beforehand. A value's is in brackets, and changes between compositions or stresses have to be within 50% of their size, with 80% going the right way.", "The polar phase's lattice constants, against measured ones of HfO2 with Ce, Y or Zr and of ZrO2: 0.6% off on 16 values (mark 1%). This met our marks.", "The HSE06 gap, against a film of Hf0.5Zr0.5O2: 6% too high on 1 value (mark 10%). This met our marks.", "The tetragonal phase's energy over the monoclinic's at 0 K, against the heats of that change in hot HfO2 and ZrO2: 28% too high on 2 values (mark 30%); the change is 98% off. This missed our marks.", "Whether the dopants with which one lab found a high remanent polarisation (Y, La, Sr, Ba, Nd, Sm and Er) favour polar over monoclinic HfO2, at 6.25%, more than those with a low one (Al, Ga, In, Mg, Co and Ni): 42 of 42 pairs go the right way. This met our marks. The order within either group wasn't tested.", "Which way HfO2's phases move with more Y, Sr, Ba, Mg or Ce, against experiment: 5 of 6 go the right way. This met our marks. The wrong one is Mg's.", "Other dopants weren't checked, nor the effects of vacancies or strain.", "VASP's r²SCAN+rVV10 differs by 6% on 23 energies (of 36 meV per formula unit on average).", "In undoped crystals, on 33 energies (of 47 meV per formula unit on average), the differences from the RPA are 6% for r²SCAN+rVV10, 33% for r²SCAN, 13% for PBEsol, 35% for LDA and 50% for HSE06.", "A doped cell's stress-free phases are searched twice, the second time harder. So a lower form may remain.", "Another quasi-random arrangement of the dopants changed 84 energies between phases by 24% on average, and 28 meV per formula unit at most."], "doubts": ["Some of these results are doubtful; see the notes after them."], "energy_over_the_monoclinic_phase_meV_per_formula_unit": {"antipolar orthorhombic (Pbca)": {"r²SCAN+rVV10": 37.3, "r²SCAN": 50.1, "PBEsol": 48.9, "LDA": 37.2, "HSE06": 55.9, "methods_agree_on_the_sign": "yes"}, "tetragonal (P4₂/nmc)": {"r²SCAN+rVV10": -56.6, "r²SCAN": -51.7, "PBEsol": -37.7, "LDA": -48.4, "HSE06": -50.3, "methods_agree_on_the_sign": "yes"}}, "lowest_of_these": {"r²SCAN+rVV10": "tetragonal", "r²SCAN": "tetragonal", "PBEsol": "tetragonal", "LDA": "tetragonal", "HSE06": "tetragonal"}, "phases": {"polar orthorhombic (Pca2₁)": {"search": "PET-MAD relaxed 1 start, of which 0 kept this phase, and r²SCAN+rVV10 refined 1.", "not_found": "In r²SCAN+rVV10 it distorted past our own limits for counting it as that phase, or changed its variant. It ended 0.29 Å rms from the pure polar phase, with 4 atoms over 0.7 Å from its sites, and 32% of the way to the tetragonal phase. That end lies at -18.3 meV per formula unit from the monoclinic phase."}, "monoclinic (P2₁/c)": {"search": "PET-MAD relaxed 30 starts, of which 28 kept this phase, and r²SCAN+rVV10 refined 3.", "r²SCAN+rVV10": {"a_b_c_A": [5.184, 5.285, 4.978], "angles_deg": [90.5, 94.8, 91.0], "volume_per_cation_site_A3": 33.97, "by_element": {"Si": {"coordination": 4.8, "bond_A": 1.757, "bader_charge_e": 3.28}, "Zr": {"coordination": 6.6, "bond_A": 2.137, "bader_charge_e": 2.68}, "O": {"coordination": 3.1, "bond_A": 2.089, "bader_charge_e": -1.36}}, "mean_stress_in_the_plane_GPa": -0.6}, "r²SCAN": {"a_b_c_A": [5.212, 5.292, 4.991], "angles_deg": [90.5, 94.7, 91.0]}, "PBEsol": {"a_b_c_A": [5.17, 5.278, 4.962], "angles_deg": [90.5, 94.8, 91.0]}, "LDA": {"a_b_c_A": [5.112, 5.246, 4.924], "angles_deg": [90.5, 94.9, 91.0]}, "gap_eV": {"r²SCAN+rVV10": 4.17, "r²SCAN": 4.16, "PBEsol": 3.66, "LDA": 3.66, "HSE06": 5.29}}, "antipolar orthorhombic (Pbca)": {"search": "PET-MAD relaxed 20 starts, of which 20 kept this phase, and r²SCAN+rVV10 refined 4.", "r²SCAN+rVV10": {"a_b_c_A": [5.274, 5.086, 5.113], "angles_deg": [91.3, 92.1, 92.3], "volume_per_cation_site_A3": 34.22, "by_element": {"Si": {"coordination": 4.3, "bond_A": 1.723, "bader_charge_e": 3.28}, "Zr": {"coordination": 6.7, "bond_A": 2.159, "bader_charge_e": 2.69}, "O": {"coordination": 3.1, "bond_A": 2.103, "bader_charge_e": -1.36}}, "mean_stress_in_the_plane_GPa": 7.8}, "r²SCAN": {"a_b_c_A": [5.286, 5.099, 5.128], "angles_deg": [91.2, 92.2, 92.4]}, "PBEsol": {"a_b_c_A": [5.262, 5.074, 5.1], "angles_deg": [91.3, 92.1, 92.2]}, "LDA": {"a_b_c_A": [5.219, 5.037, 5.058], "angles_deg": [91.4, 92.0, 92.1]}, "gap_eV": {"r²SCAN+rVV10": 3.92, "r²SCAN": 3.92, "PBEsol": 3.42, "LDA": 3.43, "HSE06": 5.04}}, "tetragonal (P4₂/nmc)": {"search": "PET-MAD relaxed 19 starts, of which 19 kept this phase, and r²SCAN+rVV10 refined 3.", "r²SCAN+rVV10": {"a_b_c_A": [5.232, 5.077, 5.142], "angles_deg": [91.0, 92.2, 92.9], "volume_per_cation_site_A3": 34.07, "by_element": {"Si": {"coordination": 4.0, "bond_A": 1.668, "bader_charge_e": 3.31}, "Zr": {"coordination": 6.4, "bond_A": 2.139, "bader_charge_e": 2.69}, "O": {"coordination": 3.0, "bond_A": 2.078, "bader_charge_e": -1.37}}, "mean_stress_in_the_plane_GPa": 2.7, "rms_shift_from_the_pure_phase_A": 0.29, "share_of_Hf_and_Zr_with_eight_bonds_of_those_that_vacancies_allow": 0.37}, "r²SCAN": {"a_b_c_A": [5.248, 5.086, 5.158], "angles_deg": [91.0, 92.3, 93.0]}, "PBEsol": {"a_b_c_A": [5.211, 5.064, 5.136], "angles_deg": [91.0, 92.3, 93.0]}, "LDA": {"a_b_c_A": [5.16, 5.031, 5.095], "angles_deg": [91.0, 92.3, 92.9]}, "gap_eV": {"r²SCAN+rVV10": 4.49, "r²SCAN": 4.48, "PBEsol": 3.96, "LDA": 3.98, "HSE06": 5.64}}, "best-oriented polar": {"search": "PET-MAD relaxed 2 starts, of which 0 kept this phase, and r²SCAN+rVV10 refined 1.", "not_found": "In r²SCAN+rVV10 it distorted past our own limits for counting it as that phase. It ended 0.29 Å rms from the pure polar phase, with 4 atoms over 0.7 Å from its sites, and 32% of the way to the tetragonal phase. That end lies at -18.3 meV per formula unit from the monoclinic phase."}, "non-polar orthorhombic (Pbcn)": {"not_found": "It wasn't found without stress, so it wasn't tried as a film."}}, "r²SCAN+rVV10_structure_of_the_polar_start's_end": {"cell_A": [[10.605, -0.088, -0.165], [-0.219, 10.212, -0.165], [-0.219, -0.088, 10.158]], "fractional_positions": {"Si": "0.0571 0.9560 0.9739; 0.2264 0.4819 0.2562", "Zr": "0.0095 0.0187 0.5128; 0.9835 0.2399 0.2479; 0.9886 0.2493 0.7729; 0.0256 0.5119 0.0157; 0.0076 0.5110 0.4900; 0.9883 0.7785 0.2694; 0.9864 0.7388 0.7457; 0.2316 0.0144 0.2470; 0.2422 0.9963 0.7481; 0.2595 0.2469 0.0106; 0.2584 0.2460 0.5048; 0.2258 0.5031 0.7431; 0.2828 0.7254 0.0047; 0.2531 0.7308 0.4807; 0.5061 0.0118 0.9977; 0.5095 0.0136 0.5046; 0.4851 0.2505 0.2554; 0.4839 0.2546 0.7617; 0.5290 0.5140 0.9978; 0.5059 0.5067 0.4938; 0.4906 0.7647 0.2626; 0.4822 0.7395 0.7417; 0.7319 0.0191 0.2426; 0.7342 0.0035 0.7573; 0.7601 0.2466 0.9995; 0.7636 0.2422 0.5079; 0.7372 0.4948 0.2620; 0.7342 0.5117 0.7457; 0.7766 0.7505 0.0024; 0.7534 0.7476 0.4958", "O": "0.1457 0.1646 0.1489; 0.1063 0.1425 0.3890; 0.1458 0.1379 0.6423; 0.0875 0.0987 0.9024; 0.0792 0.4114 0.1865; 0.1835 0.4097 0.4070; 0.0694 0.3953 0.6498; 0.1621 0.3730 0.8959; 0.2011 0.5897 0.1253; 0.0999 0.6391 0.3662; 0.1319 0.6407 0.6222; 0.1171 0.6311 0.8789; 0.0683 0.9218 0.1323; 0.1496 0.8881 0.3862; 0.0713 0.8998 0.6659; 0.1811 0.8822 0.9150; 0.3851 0.1174 0.1312; 0.3541 0.1045 0.3850; 0.3910 0.1112 0.6345; 0.3473 0.1133 0.8842; 0.3182 0.3682 0.1847; 0.4252 0.3357 0.4305; 0.3203 0.3487 0.6749; 0.4248 0.3468 0.9344; 0.4413 0.6519 0.1040; 0.3392 0.5916 0.3457; 0.3781 0.6082 0.6079; 0.3673 0.5984 0.8659; 0.3178 0.8545 0.1672; 0.4088 0.8443 0.4235; 0.3151 0.8417 0.6577; 0.4239 0.8506 0.9044; 0.6304 0.1515 0.1255; 0.6074 0.1393 0.3759; 0.6420 0.1360 0.6262; 0.5985 0.1355 0.8744; 0.5702 0.4052 0.1723; 0.6700 0.3999 0.4261; 0.5652 0.4075 0.6679; 0.6722 0.4008 0.9070; 0.6860 0.6177 0.1136; 0.6018 0.6348 0.3682; 0.6319 0.6404 0.6194; 0.6160 0.6489 0.8704; 0.5688 0.9103 0.1622; 0.6554 0.8942 0.4072; 0.5678 0.9003 0.6663; 0.6822 0.9112 0.9290; 0.8724 0.1211 0.1296; 0.8584 0.1122 0.3813; 0.8932 0.1166 0.6303; 0.8419 0.1378 0.8631; 0.8338 0.3660 0.1593; 0.9138 0.3554 0.4088; 0.8233 0.3509 0.6748; 0.9261 0.3585 0.9273; 0.9425 0.6564 0.1121; 0.8568 0.6252 0.3669; 0.8837 0.6087 0.6174; 0.8643 0.6207 0.8710; 0.8197 0.8546 0.1816; 0.9113 0.8594 0.4340; 0.8172 0.8425 0.6749; 0.9367 0.8701 0.9113"}}, "notes_on_the_results": {"doubts": ["The cell that is listed as tetragonal is so only on average. It has distorted with the cell's own period, and only 37% of the Hf and Zr that could have eight bonds keep them. An undistorted tetragonal phase would lie higher."]}, "run_times": ["one phase's search with PET-MAD, and its r²SCAN+rVV10 relaxations in our DFT code, 10 runs (96 atoms): 186 to 573 s each on 4 vCPUs (AMD EPYC).", "tighter r²SCAN+rVV10 relaxations of the phases in our DFT code, 4 runs (96 atoms): 44 to 234 s each on 8 vCPUs (AMD EPYC, Intel Xeon).", "one phase's r²SCAN+rVV10 relaxations in our DFT code as a clamped film, with starts and steps from PET-MAD, 5 runs (96 atoms): 90 to 541 s each on 8 vCPUs (AMD EPYC, Intel Xeon).", "r²SCAN+rVV10 single points in our DFT code, with a search for lower electronic states and Bader charges (96 atoms): 1,088 s on 8 vCPUs (AMD EPYC 9755).", "the phases, bands and saddle relaxed again in r²SCAN, in our DFT code, with steps from PET-MAD (96 atoms): 327 s on 8 vCPUs (Intel Xeon).", "tighter r²SCAN relaxations of the phases in our DFT code (96 atoms): 113 s on 8 vCPUs (AMD EPYC).", "r²SCAN single points in our DFT code, with a search for lower electronic states (96 atoms): 198 s on 8 vCPUs (AMD EPYC).", "the phases, bands and saddle relaxed again in PBEsol, in our DFT code, with steps from PET-MAD (96 atoms): 122 s on 8 vCPUs (Intel Xeon).", "tighter PBEsol relaxations of the phases in our DFT code (96 atoms): 123 s on 8 vCPUs (Intel Xeon).", "PBEsol single points in our DFT code, with a search for lower electronic states (96 atoms): 133 s on 8 vCPUs (Intel Xeon).", "the phases, bands and saddle relaxed again in LDA, in our DFT code, with steps from PET-MAD (96 atoms): 178 s on 8 vCPUs (Intel Xeon).", "tighter LDA relaxations of the phases in our DFT code (96 atoms): 78 s on 8 vCPUs (AMD EPYC).", "LDA single points in our DFT code, with a search for lower electronic states (96 atoms): 82 s on 8 vCPUs (Intel Xeon).", "HSE06 single points in our DFT code, with a search for lower electronic states (96 atoms): 809 s on 16 vCPUs (Intel Xeon)."]}